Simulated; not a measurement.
{"formula": "CaPo", "space_group": "Fm-3m", "property": "Seebeck coefficient against doping and temperature", "of": {"carriers": "electrons"}, "method": {"name": "Boltzmann equation at a constant relaxation time, on r²SCAN's bands with spin–orbit coupling and without rVV10", "program": "The DFT code and BoltzTraP2 26.3.1", "known_error": "In our tests on 18 doped crystals with gaps under 1 eV in r²SCAN, it missed 76 measured coefficients by 24 μV/K in the median, and nine in ten by under 100."}, "notes": ["BoltzTraP2 interpolated the bands from 104 k-points that symmetry leaves distinct, and misses further points near the edges by about 1 meV.", "Each mass is that of one parabolic band with as many electrons and the same conductivity or Seebeck coefficient. Those are of the electrons alone, and count the undoped crystal's own among them.", "While one sign of carrier conducts, the coefficient depends on how the relaxation time changes with energy, and not on its length. The second set of values has scattering in proportion to the density of states, which in doped crystals missed measurements by more, nearly always falling short, and sometimes had the wrong sign.", "The highest power factor is sought among the dopings of 10¹⁷ to 10²¹ per cm³ that give the coefficient the carriers' own sign, and leave the Fermi level within 0.5 eV of the gap.", "Doping only moves the Fermi level in the static crystal's bands, which is crude at 10²¹ per cm³. Phonon drag and polarons are left out, and whether the crystal can be so doped or so heated isn't calculated.", "The remaining notes are on the crystal's structure and ground state.", "Nearly all the compounds of Po from which the hull is built are copies of like elements' compounds, so a missing competing phase is likelier than usual.", "Without spin–orbit coupling, the gap in r²SCAN+rVV10 of a compound of Pb, Bi or Po can be far wider than the real one, as it is in PbTe and Bi₂Te₃.", "With spin–orbit coupling a gap in r²SCAN+rVV10 is usually too narrow, so it needn't be nearer the real one than the gap without."], "caution": "Some of these results are doubtful; see the notes after them.", "values": {"net_doping_per_cm3": [1e+18, 1e+19, 1e+20, 1e+21], "seebeck_coefficient_microvolt_per_K": {"300 K": [-486, -291, -118, -30], "600 K": [-577, -380, -192, -59], "900 K": [-595, -433, -241, -86]}, "seebeck_coefficient_with_scattering_by_density_of_states_microvolt_per_K": {"300 K": [-435, -243, -84, -15], "600 K": [-526, -330, -147, -31], "900 K": [-500, -380, -192, -47]}, "conductivity_over_relaxation_time_1e18_per_ohm_m_s": {"300 K": [0.077, 0.77, 7.5, 64], "600 K": [0.074, 0.73, 7.2, 63], "900 K": [0.074, 0.7, 6.9, 61]}, "undoped_seebeck_coefficient_microvolt_per_K": {"600 K": -32, "900 K": -46}, "undoped_seebeck_coefficient_with_scattering_by_density_of_states_microvolt_per_K": {"600 K": 396, "900 K": 254}, "undoped_conductivity_over_relaxation_time_1e18_per_ohm_m_s": {"600 K": 0.00053, "900 K": 0.022}, "undoped_carriers_of_each_sign_per_cm3": {"600 K": 3600000000000000.0, "900 K": 1.6e+17}, "fermi_level_above_the_conduction_band_bottom_eV": {"300 K": [-0.08, -0.02, 0.07, 0.35], "600 K": [-0.22, -0.1, 0.05, 0.34], "900 K": [-0.38, -0.2, 0.0, 0.33]}, "conductivity_mass_in_electron_masses": {"300 K": [0.37, 0.37, 0.38, 0.44], "600 K": [0.38, 0.38, 0.39, 0.45], "900 K": [0.4, 0.4, 0.41, 0.46]}, "seebeck_mass_in_electron_masses": {"300 K": [0.94, 0.95, 0.95, 1.0], "600 K": [0.96, 0.96, 0.96, 1.0], "900 K": [0.97, 0.97, 0.97, 1.0]}, "highest_power_factor_over_relaxation_time_1e10_W_per_m_K2_s": {"300 K": 11, "600 K": 29, "900 K": 51}, "doping_at_that_power_factor_per_cm3": {"300 K": 8e+19, "600 K": 2e+20, "900 K": 4e+20}, "seebeck_coefficient_at_that_power_factor_microvolt_per_K": {"300 K": -135, "600 K": -135, "900 K": -139}, "gap_of_these_bands_eV": 0.97}, "structure": {"cell": {"a": 6.502}, "sites": [["Ca", "4a", 0, 0, 0], ["Po", "4b", 0.5, 0.5, 0.5]], "relaxed_in": "r²SCAN+rVV10", "starting_structure": "a calculated one from the Materials Cloud three-dimensional crystals database, as copied in the data set Massive Atomic Diversity"}, "ground_state": {"method": "r²SCAN+rVV10", "program": "dft", "energy_above_hull_meV_per_atom": 0, "magnetic_order": "none"}, "notes_on_the_results": {"notes": ["The undoped crystal's own electrons and holes change the coefficient by 10 μV/K or more up to 10¹⁸ per cm³ at 900 K, and the second set's often at heavier doping and lower temperature too. Those values hang on the gap, and on giving electrons and holes the same relaxation time. r²SCAN usually makes a gap too narrow. HSE06 gives these bands a gap of 1.21 eV.", "The bands have a gap of 0.97 eV, against a gap of 1.76 eV without spin–orbit coupling.", "Within 0.3 eV of their bottom, the conduction bands have minima at X (3 valleys). Valleys with a barrier of under 15 meV between them count as one.", "The undoped values hang on the gap, and the coefficient above all on the assumption that electrons and holes have the same relaxation time. At 600 and 900 K the two sets disagree even in its sign, so the bands alone don't settle it. At 600 K they hold only for a perfect crystal, since a real one's defects can outnumber so few carriers. At 300 K the gap is too wide for the sums to give them."]}, "run_times": {"this_property": ["r²SCAN single point, 2 runs (2 atoms): 1 s (5×5×5 k-mesh) and 2 s (8×8×8 k-mesh) on 4 vCPUs (Intel Xeon 6975P-C).", "r²SCAN single point with band energies, 3 runs (2 atoms, 5×5×5 k-mesh): from 2 s (bands at 6 k-points) to 3 s (bands at 13 k-points) on 4 vCPUs (Intel Xeon), summing to 8 s.", "r²SCAN+SOC single point with band energies, 4 runs (2 atoms, 5×5×5 k-mesh): from 10 s (bands at 7 k-points) to 21 s (bands at 68 k-points) on 4 vCPUs (Intel Xeon), summing to 67 s.", "BoltzTraP2, band interpolation and Boltzmann transport (2 atoms, 3 bands, 104 irreducible k-points): 10 s on 4 vCPUs (Intel Xeon).", "BoltzTraP2, band interpolation and search for valleys (2 atoms, 3 bands, 104 irreducible k-points): 12 s on 4 vCPUs (Intel Xeon).", "Together these used 6.7 vCPU-minutes."]}}